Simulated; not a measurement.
{"formula": "C10H6Br4Cl2CuN2", "space_group": "C2/c", "property": "band gap", "method": {"name": "HSE06, without phonons or spin–orbit coupling", "program": "dft", "known_error": "In our tests on 44 magnetic insulators of 3d metals, HSE06 missed the measured gap, mostly an edge of absorption, by 0.7 eV on average, and was usually too wide."}, "notes": ["Whether the gap is direct is judged in the zone of the magnetic cell, which is twice as large as the crystal's primitive cell and folds its bands.", "Excitations within a partly filled d shell can absorb light far below this gap.", "The remaining notes are on the crystal's structure and ground state.", "r²SCAN binds monovalent Cu in halides too weakly against divalent Cu and the metal, by 0.3 to 0.5 eV for each Cu atom in our tests against measurement. So it makes the real CuCl, CuBr and CuI unstable, and halides with less Cu too stable.", "r²SCAN+rVV10 can choose the wrong magnetic order, or give one to a crystal that really has none."], "values": {"band_gap_eV": 2.93, "gap_type": "indirect, but nearly direct", "least_direct_gap_eV": 2.95, "sizes_of_the_largest_moments_within_atomic_spheres_μB": {"Cu": 0.68}}, "structure": {"cell": {"a": 8.038, "b": 12.817, "c": 14.549, "beta": 91.77}, "sites": [["Cu", "4e", 0, 0.2101, 0.25], ["C", "8f", 0.0005, 0.2505, 0.5755], ["C", "8f", 0.0566, 0.3164, 0.0753], ["C", "8f", 0.0652, 0.3283, 0.9808], ["C", "8f", 0.0746, 0.1654, 0.5344], ["C", "8f", 0.0826, 0.1599, 0.4398], ["N", "8f", 0.0158, 0.2347, 0.3855], ["H", "8f", 0.0067, 0.257, 0.8507], ["H", "8f", 0.1241, 0.3961, 0.9519], ["H", "8f", 0.1422, 0.0959, 0.4052], ["Br", "8f", 0.1481, 0.4202, 0.1532], ["Br", "8f", 0.1595, 0.0553, 0.6081], ["Cl", "8f", 0.2407, 0.354, 0.7583]], "relaxed_in": "r²SCAN+rVV10", "starting_structure": "a measured one from the Crystallography Open Database"}, "ground_state": {"method": "r²SCAN+rVV10", "program": "dft", "energy_above_hull_meV_per_atom": 271, "band_gap_eV": 1.37, "magnetic_order": "antiferromagnetic"}, "notes_on_the_results": {"notes": ["The remaining notes are on the crystal's structure and ground state.", "The spins lie 7.6 Å or more apart and hardly couple, so they would be paramagnetic at all but the lowest temperatures."]}, "run_times": {"this_property": ["HSE06 single point with band energies (100 atoms, 4 k-points, bands at 3 k-points, spin-polarised): 3.9 min on 32 vCPUs (Intel Xeon)."]}}